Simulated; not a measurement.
{"formula": "Sc3Co2Pd", "space_group": "P4/mmm", "property": "relaxed structure and formation energy", "method": {"name": "r²SCAN", "program": "dft", "known_error": "On magnetic metals in our tests, it missed measured formation enthalpies by 0.08 eV per atom and volumes by 2% on average. Its competing phases and elements may have used any of our builds. Put on one zero, their energies agreed within 0.13 meV per atom in nine of ten, but about one magnetic run in fifty ended in another state."}, "notes": ["A learned potential took the relaxation's first steps, and DFT finished it. No distortion of lower symmetry was looked for, except any that an order of spins or orbitals brings, so the crystal may be unstable against one.", "The hull is built from a list of measured and predicted phases of these elements, in the same method. Most of those were relaxed by a learned potential and then loosely by DFT, which in a few left the potential's cell as it was.", "In our tests the cohesive energies of 22 transition metals missed by 0.4 eV per atom on average, and a compound carries its elements' errors in proportion.", "The states at the Fermi level are averaged over about 0.1 eV.", "A label such as Sc1 counts that element's sites, in the structure's order.", "The formation energy is relative to hcp Sc (ferromagnetic in r²SCAN, unlike the real metal; the moments lower that metal by about 40 meV per Sc atom), ferromagnetic fcc Co (lower in r²SCAN than its usual form) and fcc Pd (ferromagnetic in r²SCAN, unlike the real metal; the moments lower that metal by about 10 meV per Pd atom).", "Our list of phases has no other structure of this formula, so none was compared.", "r²SCAN puts the magnetic metals Cr, Fe and Co too low in energy beside many of their compounds, so one that has been made can seem unstable, most of all where that element is among its competing phases. In our tests, the formation energies of CoSb, Co₂P, Zr₂Co, HfCo₂, FeGe, FeSi and Cr₃Si lay about 0.1 to 0.2 eV per atom above measured ones, but those of Pt's alloys with Cr or Fe (CrPt₃, FePt, FePt₃ and Fe₃Pt) lay about as far below.", "r²SCAN can give a metal moments that are too large, or that the real one lacks, and can choose the wrong order."], "structure": {"cell": {"a": 3.195, "c": 9.598}, "sites": [["Sc", "1a", 0, 0, 0], ["Sc", "2g", 0, 0, 0.321], ["Co", "2h", 0.5, 0.5, 0.1663], ["Pd", "1d", 0.5, 0.5, 0.5]], "relaxed_in": "r²SCAN", "before_relaxation": {"source": "a calculated one from the Alexandria database", "space_group": "P4/mmm", "cell": {"a": 3.18, "c": 9.646}, "sites": [["Sc", "1a", 0, 0, 0], ["Sc", "2g", 0, 0, 0.3198], ["Co", "2h", 0.5, 0.5, 0.1643], ["Pd", "1d", 0.5, 0.5, 0.5]]}}, "values": {"formation_energy_eV_per_atom": -0.53, "energy_above_hull_meV_per_atom": 0, "cohesive_energy_eV_per_atom": 4.8, "band_gap_eV": 0.0, "states_at_fermi_level_per_eV_per_atom": 0.35, "unenhanced_sommerfeld_coefficient_mJ_per_K2_per_mol_of_atoms": 0.83, "density_g_per_cm3": 6.09, "volume_Å3_per_atom": 16.33, "magnetic_order": "ferromagnetic", "kind_of_order_is_decided_in_this_method": true, "net_moment_μB_per_formula_unit": 0.96, "dimensions_of_bonding": 3, "is_polar": false, "nearest_neighbours_Å": {"Sc–Co": 2.7, "Sc–Pd": 2.84}, "neighbours": {"Sc1": "8 Co at 2.77 Å and 6 Sc (2 at 3.08 and 4 at 3.20 Å)", "Sc2": "4 Co at 2.70 Å, 4 Pd at 2.84 Å and 6 Sc (1 at 3.08, 4 at 3.20 and 1 at 3.44 Å)", "Co": "8 Sc (4 at 2.70 and 4 at 2.77 Å), 5 Co (1 at 3.19 and 4 at 3.20 Å) and 1 Pd at 3.20 Å", "Pd": "8 Sc at 2.84 Å, 4 Pd at 3.20 Å and 2 Co at 3.20 Å"}, "lowest_mixture_of_other_formulas": [{"formula": "Sc2CoPd", "space_group": "P4/mmm", "share_of_atoms": 0.667, "formation_energy_eV_per_atom": -0.637, "structure_is_from": "Alexandria"}, {"formula": "ScCo", "space_group": "Pm-3m", "share_of_atoms": 0.333, "formation_energy_eV_per_atom": -0.295, "structure_is_from": "the Materials Project"}], "energy_above_that_mixture_meV_per_atom": -6}, "notes_on_the_results": {"notes": ["The relaxed crystal is itself among the listed phases, one from Alexandria."]}, "run_times": {"relaxation_and_ground_state": ["The learned potential PET-OMat, first guess at the structure, which DFT may not use (6 atoms): 7 s on 4 vCPUs (Intel Xeon).", "r²SCAN single point, 2 runs (6 atoms, spin-polarised): 9 s (100 k-points) and 17 s (324 k-points, light settings) on 4 vCPUs (AMD EPYC).", "r²SCAN relaxation, 5 runs (spin-polarised): from 10 s (6 atoms, 392 k-points, 6 steps) to 32 s (12 atoms, 484 k-points, 4 steps) on 16 vCPUs, summing to 1.8 min.", "r²SCAN single point, 16 runs: from 6 s (6 atoms, 324 k-points, light settings) to 30 s (12 atoms, 200 k-points, spin-polarised, light settings) on 4 vCPUs (AMD EPYC), summing to 4.4 min.", "r²SCAN single point, 2 runs (spin-polarised): 16 s (12 atoms, 484 k-points) and 18 s (24 atoms, 96 k-points, light settings) on 16 vCPUs (AMD EPYC).", "r²SCAN single point with band energies (6 atoms, 968 k-points, bands at 234 k-points, spin-polarised): 9 s on 16 vCPUs (Intel Xeon).", "Together these used 59 vCPU-minutes."]}}